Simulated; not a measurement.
{"formula": "Ni5Pt6In", "space_group": "P2/m", "property": "magnetic ground state among collinear orders", "method": {"name": "r²SCAN", "program": "dft", "known_error": "On metals of V to Ni other than oxides and halides in our tests, it told rightly whether a magnet has a net moment or is an antiferromagnet in 82 of 96, made strong magnets' net moments 14% too large on average, and gave moments to 13 of 22 that have no magnetic order. Its competing phases and elements may have used any of our builds. Put on one zero, their energies agreed within 0.13 meV per atom in nine of ten, but about one magnetic run in fifty ended in another state."}, "notes": ["The moments are spins alone, and a site's is that within a sphere whose radius is about 0.4 of its atom's shortest bond.", "A label such as Ni1 counts that element's sites, in the structure's order.", "The values with spin–orbit coupling rest on a further run, with no atom moved and the spins started along c. All the others leave it out.", "Moments that are too large can reverse the polarisation's sign, as they do in iron.", "In our tests r²SCAN made most magnetic metals' net moments too large, a few by over half. A weak moment can be several times too large, and even a large one may not be real."], "caution": "Some of these results are doubtful; see the notes after them.", "values": {"magnetic_order": "ferromagnetic", "kind_of_order_is_decided_in_this_method": true, "net_moment_μB_per_formula_unit": 6.3, "magnetisation_T": 0.44, "site_moments_μB": {"Ni1": 0.97, "Ni2": 1.05, "Ni3": 0.97, "Pt1": 0.26, "Pt2": 0.3}, "spin_polarisation_at_fermi_level_percent": -64, "with_spin_orbit": {"sizes_of_spin_moments_μB": {"Ni": 0.98, "Pt": 0.28}, "net_spin_moment_μB_per_formula_unit": 6.16}, "without_it_on_the_same_k_points": {"sizes_of_spin_moments_μB": {"Ni": 1.01, "Pt": 0.29}, "net_spin_moment_μB_per_formula_unit": 6.32}, "list_of_orders": [{"order": "parallel spins", "energy_meV_per_magnetic_atom": 0}, {"order": "spins opposed in all of the Ni1–Ni2 pairs at 2.69 Å, all of the Ni3–Ni3 pairs at 2.72 Å, all of the Ni2–Ni3 pairs at 2.77 Å and all of the Ni3–Ni3 pairs at 3.61 Å", "energy_meV_per_magnetic_atom": 34}, {"order": "spins opposed in all of the Ni1–Ni2 pairs at 2.69 Å, none of the Ni3–Ni3 pairs at 2.72 Å, none of the Ni2–Ni3 pairs at 2.77 Å and none of the Ni3–Ni3 pairs at 3.61 Å", "energy_meV_per_magnetic_atom": 39}]}, "structure": {"cell": {"a": 4.557, "b": 5.544, "c": 6.608, "beta": 93.74}, "sites": [["Ni", "1a", 0, 0, 0], ["Ni", "2m", 0.3234, 0, 0.6745], ["Ni", "2n", 0.3335, 0.5, 0.6636], ["Pt", "2j", 0.5, 0.2396, 0], ["Pt", "4o", 0.1812, 0.2461, 0.3454], ["In", "1b", 0, 0.5, 0]], "relaxed_in": "r²SCAN", "starting_structure": "a calculated one from the Alexandria database"}, "ground_state": {"method": "r²SCAN", "program": "dft", "energy_above_hull_meV_per_atom": 35}, "notes_on_the_results": {"notes": ["By their coarse meshes of k-points, the list's energies can be several meV off.", "The polarisation is averaged over about 0.1 eV, and is negative since it favours the minority spin.", "This is the lowest state found from 36 collinear starts. The list's distances and energies, per Ni, are from rougher runs with fewer k-points, on the structure relaxed from parallel spins. With the two compared states relaxed and with the full k-points, the best other state lies 31 meV per Ni higher. The list leaves out further states, from +41 up."]}}